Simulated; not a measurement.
{"formula": "Tl2Mn2Br7", "space_group": "P-1", "property": "relaxed structure and formation energy", "method": {"name": "r²SCAN+U+rVV10 (U = 1.7 eV on Mn)", "program": "our DFT code", "known_error": "On oxides and halides with a U in our tests, it missed measured formation enthalpies by 0.03 eV per atom and volumes by 2% on average. Its competing phases and elements may have used any of our builds. Put on one zero, their energies agreed within 0.13 meV per atom in nine of ten, but about one magnetic run in fifty ended in another state."}, "notes": ["A learned potential took the relaxation's first steps, and DFT finished it. No distortion of lower symmetry was looked for, except any that an order of spins or orbitals brings, so the crystal may be unstable against one.", "The values with spin–orbit coupling rest on a further run, with no atom moved and the spins started along c. All the others leave it out. In our tests on six compounds, our DFT code and VASP differed by 0.01 eV per atom on average in the coupling's effect on the formation energy.", "The hull is built from a list of measured and predicted phases of these elements, in the same method. Most of those were relaxed by a learned potential and then loosely by DFT, which in a few left the potential's cell as it was.", "The energies of the metals with a U, and of O₂, F₂ and Cl₂, each have a shift that is fitted to measured formation enthalpies.", "A label such as Tl1 counts that element's sites, in the structure's order.", "The formation energy is relative to hcp Tl, Mn's fitted energy and solid Br₂.", "Our list of phases has no other structure of this formula, so none was compared.", "Its gap is called direct or indirect in the zone of the magnetic cell, which is twice as large as the crystal's primitive cell and folds its bands.", "In our tests on five chlorides and bromides, the gap in r²SCAN with a U was up to 1.5 eV too narrow.", "r²SCAN+U+rVV10 can choose the wrong magnetic order, or give one to a crystal that really has none."], "caution": "Some of these results are doubtful; see the notes after them.", "structure": {"cell": {"a": 5.54, "b": 9.053, "c": 13.543, "alpha": 97.43, "beta": 90.18, "gamma": 90.08}, "sites": [["Tl", "2i", 0.2448, 0.0117, 0.1647], ["Tl", "2i", 0.2498, 0.4158, 0.6654], ["Mn", "2i", 0.2499, 0.4342, 0.0899], ["Mn", "2i", 0.2524, 0.8845, 0.5609], ["Br", "2i", 0.2492, 0.0944, 0.4504], ["Br", "2i", 0.2491, 0.1631, 0.9918], ["Br", "2i", 0.2499, 0.5568, 0.9211], ["Br", "2i", 0.2504, 0.6263, 0.4809], ["Br", "2i", 0.2506, 0.3389, 0.26], ["Br", "2i", 0.2514, 0.7014, 0.1964], ["Br", "2i", 0.2518, 0.9791, 0.7435]], "relaxed_in": "r²SCAN+U+rVV10 (U = 1.7 eV on Mn)", "before_relaxation": {"source": "a calculated one from the Alexandria database", "space_group": "C2/m", "cell": {"a": 10.418, "b": 13.558, "c": 6.403, "beta": 98.42}, "sites": [["Tl", "4g", 0, 0.2993, 0], ["Mn", "4i", 0.2292, 0, 0.4209], ["Br", "2c", 0, 0, 0.5], ["Br", "4i", 0.3907, 0, 0.7353], ["Br", "8j", 0.2442, 0.1583, 0.2553]]}}, "values": {"formation_energy_eV_per_atom": -0.981, "energy_above_hull_meV_per_atom": 86, "band_gap_eV": 0.07, "gap_is_direct": false, "least_direct_gap_eV": 0.38, "density_g_per_cm3": 5.31, "volume_Å3_per_atom": 30.62, "magnetic_order": "antiferromagnetic", "kind_of_order_is_decided_in_this_method": true, "net_moment_μB_per_formula_unit": 0.0, "formation_energy_with_spin_orbit_eV_per_atom": -0.95, "band_gap_with_spin_orbit_eV": 0.05, "dimensions_of_bonding": 3, "is_polar": false, "nearest_neighbours_Å": {"Mn–Br": 2.45, "Tl–Br": 2.86}, "neighbours": {"Tl1": "5 Br at 2.86 to 3.07 Å [2 more Br at 3.68 to 3.75 Å]", "Tl2": "9 Br at 3.33 to 3.84 Å [1 more Br at 4.22 Å]", "Mn1": "6 Br at 2.56 to 2.78 Å [MnBr₆ octahedron, angles 84 to 94°]", "Mn2": "5 Br at 2.45 to 2.79 Å [MnBr₅ trigonal bipyramid]", "Br1": "3 Mn (1 at 2.57, 1 at 2.77 and 1 at 2.79 Å) and 2 Tl at 3.84 and 3.85 Å", "Br2": "1 Mn at 2.63 Å and 1 Tl at 2.86 Å (Mn–Br–Tl 96°)", "Br3": "3 Mn (1 at 2.67, 1 at 2.77 and 1 at 2.78 Å) and 1 Tl at 3.53 Å", "Br4": "1 Mn at 2.45 Å and 3 Tl (1 at 3.33, 1 at 3.39 and 1 at 3.40 Å)", "Br5 and Br6": "1 Mn at 2.56 to 2.65 Å and 3 Tl (1 at 2.90 to 3.07 and 2 at 3.57 to 3.62 Å)", "Br7": "1 Mn at 2.51 Å and 2 Tl at 3.02 and 3.05 Å"}, "shortest_distances_of_other_pairs_Å": {"Mn–Mn": 3.94}, "lowest_mixture_of_other_formulas": [{"formula": "TlMnBr3", "space_group": "Pnma", "share_of_atoms": 0.682, "formation_energy_eV_per_atom": -1.159, "structure_is_by_analogy": true}, {"formula": "TlBr3", "space_group": "C2/m", "share_of_atoms": 0.182, "formation_energy_eV_per_atom": -0.577, "structure_is_by_analogy": true}, {"formula": "MnBr2", "space_group": "P-3m1", "share_of_atoms": 0.136, "formation_energy_eV_per_atom": -1.259, "structure_is_from": "the Materials Project"}], "energy_above_that_mixture_meV_per_atom": 86}, "notes_on_the_results": {"notes": ["The crystal's relaxation began in space group C2/m with 11 atoms in the primitive cell, and didn't keep that symmetry.", "Through its 5 Br, Tl1 shares an edge with 1 Mn, and corners with 6 Tl (Tl–Br–Tl 115 to 132°) and 3 Mn. Through its 9 Br, Tl2 shares faces with 2 Tl and 2 Mn, edges with 2 Tl and 2 Mn, and corners with 4 Tl and 3 Mn. Through its 6 Br, Mn1 shares faces with 2 Tl, edges with 1 Tl and 2 Mn, and corners with 2 Tl and 2 Mn (Mn–Br–Mn 173°). Through its 5 Br, Mn2 shares edges with 2 Tl and 2 Mn, and corners with 4 Tl and 2 Mn (Mn–Br–Mn 169°).", "Against the structure on which the magnetic orders were first compared, the lowest one's relaxation shifts atoms by up to 3.99 Å.", "Occupations of the d shells' natural orbitals, out of 1 for each spin, with U = 1.7 eV on Mn: Mn2, majority 1.00 × 4, 0.99 and minority 0.10, 0.08, 0.07, 0.03, 0.02; Mn1, majority 1.00 × 3, 0.99, 0.97 and minority 0.13, 0.09, 0.03 × 2, 0.02.", "The electrons with a U may settle in several states, and this is the lowest that a search found in this cell.", "Spin–orbit coupling changes the gap by at most a third, and on average narrows the direct gaps by under a third of the least one, so the bands are taken not to be inverted by it. Its band edges weren't searched for again with spin–orbit coupling, so its gap with that may be too wide."]}, "run_times": {"relaxation_and_ground_state": ["The learned potential PET-OMat, first guess at the structure, which DFT may not use (11 atoms): 13 s on 4 vCPUs (Intel Xeon).", "Our DFT code, r²SCAN+U+rVV10 single point, 2 runs (11 atoms, 24 k-points, spin-polarised): 13 to 14 s each on 4 vCPUs (Intel Xeon).", "Our DFT code, r²SCAN+U+rVV10 single point, 78 runs (spin-polarised): from 5 s (11 atoms, 32 k-points) to 71 s (44 atoms, 24 k-points, light settings) on 16 vCPUs, summing to 21 min.", "Our DFT code, r²SCAN+U+rVV10 search for the lowest filling of the orbitals, 2 runs (11 atoms, 8 k-points, spin-polarised, light settings): 20 to 67 s each on 4 vCPUs (Intel Xeon).", "Our DFT code, r²SCAN+U+rVV10 search for the lowest filling of the orbitals (44 atoms, 2 k-points, spin-polarised, light settings): 25 s on 16 vCPUs (Intel Xeon).", "Our DFT code, r²SCAN+U+rVV10 relaxation, 35 runs (spin-polarised): from 14 s (22 atoms, 30 k-points, 2 steps) to 12 min (44 atoms, 72 k-points, 26 steps) on 16 vCPUs, summing to 66 min.", "Our DFT code, r²SCAN+U+rVV10 single point with band energies, 4 runs (44 atoms, spin-polarised): from 64 s (24 k-points, bands at 14 k-points) to 4.2 min (72 k-points, bands at 117 k-points) on 16 vCPUs, summing to 10 min.", "Our DFT code, r²SCAN+U+rVV10+SOC single point with band energies (44 atoms, 24 k-points, bands at 14 k-points): 3.4 min on 16 vCPUs (Intel Xeon).", "Together these used 27 vCPU-hours."]}}